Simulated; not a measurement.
{"formula": "CsTl2Br2Cl", "space_group": "I4/mmm", "property": "Bader charges", "method": {"name": "r²SCAN+rVV10, with Bader's analysis of the density", "program": "our DFT code", "known_error": "In our tests on over 100 crystals, our DFT code's and VASP's mean charges of an element differed by 0.01 e in the median, and by about 0.3 e at most, in perchlorates, where our DFT code's match a calculation with all the electrons."}, "notes": ["A Bader charge is not an oxidation state: in a salt it's usually smaller, and in an alloy it also counts how the atoms share the space.", "Our own script averages the atoms' charges, and gives any maximum of the density on a bond between two like atoms of a non-metal or metalloid to those atoms.", "The values leave out spin–orbit coupling.", "The remaining notes are on the crystal's structure and ground state.", "Without spin–orbit coupling, the gap in r²SCAN+rVV10 of a halide of Tl or Pb is typically about 10% too narrow.", "With spin–orbit coupling a gap in r²SCAN+rVV10 is usually too narrow, so it needn't be nearer the real one than the gap without."], "values": {"mean_charges_e": {"Cs": 0.84, "Tl": 0.68, "Br": -0.7, "Cl": -0.81}, "mean_basin_volumes_Å3": {"Cs": 38.2, "Tl": 34.1, "Br": 40.8, "Cl": 36.3}}, "structure": {"cell": {"a": 4.735, "c": 20.169}, "sites": [["Cs", "2a", 0, 0, 0], ["Tl", "4e", 0, 0, 0.3358], ["Br", "4e", 0, 0, 0.1762], ["Cl", "2b", 0, 0, 0.5]], "relaxed_in": "r²SCAN+rVV10", "starting_structure": "a calculated one, made by putting other elements into a structure from the Materials Project or the Crystallography Open Database and relaxing it with the learned potential PET-OMat"}, "ground_state": {"method": "r²SCAN+rVV10", "program": "our DFT code", "energy_above_hull_meV_per_atom": 46, "magnetic_order": "none"}, "run_times": {"this_property": ["Our DFT code, r²SCAN+rVV10 single point with Bader charges (6 atoms, 243 k-points): 19 s on 4 vCPUs (Intel Xeon)."]}}